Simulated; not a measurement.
{"material": "amorphous InLaO₃ on 4H-SiC", "family": "amorphous insulators on GaN and silicon carbide", "design": {"channel": "4H-SiC", "host": "La", "guest": "In", "share": 0.5, "nitrogen": 0}, "what": "one periodic stack of amorphous InLaO₃ and 4H-SiC(0001), with two interfaces", "formula": "In19La19C120H24O69Si120", "method": "Quenched from the melt with the learned potential PET-MAD, and partly relaxed in r²SCAN with the channel's inner planes held. The barriers use this stack's line-up, HSE06 edges for the channel, and dielectric-dependent PBE0 edges for the vibrating glass. The channel is two mirrored halves, whose backs are capped with hydrogen and face each other across a gap.", "check_against_measurements": {"summary": "Barriers for holes were compared with 18 photoemission values from three groups, mostly of simple oxides on GaN. A change of insulator within one group's values was 0.63 eV off, against 1.03 eV for predicting no change, but among the metal oxides alone it was hardly better than predicting no change. Barriers for electrons failed the same check (1.6 eV off, no better than no change), and oxynitrides, the interface's own dipole and the other properties are unchecked.", "properties": {"barrier for holes": {"bar": "missed, with an error in a change of 0.63 eV, where 0.5 was allowed and predicting no change gives 1.03", "least_change_taken_as_resolved": "0.65 eV"}}, "failed": {"barrier for electrons": "an error in a change of 1.63 eV, against a bar of 0.50 and 1.60 for predicting no change"}}, "known_limit": "Against 12 measured cases on GaN and SiC, ten of this method's conduction edges were within about 0.8 eV, as often high as low. MgO's was about 3 eV too low, and that of an oxide of Al and Ti 1.5 eV too high. So a change in the barrier for electrons between insulators was no better than predicting none.", "caveats": ["By our own rule, a cell is partly crystallised if its cations' strongest Bragg peak is over half a perfect crystal's. Glassy ones have 0.15 to 0.4 of it, and some lie between.", "The hybrid's gaps of these glasses can miss those of real films by about 2 eV either way. Silica's is 9.9 eV against a measured 8.9 (Afanas'ev and Stesmans, 2000), and MgO's barriers on GaN are 2.3 eV for holes and 0.1 for electrons, against a measured 1.2 and 2.8 (Supardan and colleagues, 2019)."], "quench_ps": 13.8, "partly_crystallised": false, "strongest_bragg_peak_of_the_cations": 0.367, "barriers_ev": {"electrons": null, "holes": null}, "r2scan_gap_at_one_k_point_ev": 0.005, "largest_force_left_ev_angstrom": 0.08, "structure_from_learned_potential": {"lattice_angstrom": [[9.228, 5.328, 0.0], [-9.228, 5.328, 0.0], [0.0, 0.0, 46.434]], "sites_fractional": [["Si", 0.0043, 0.5021, 0.5904], ["Si", 0.1672, 0.8361, 0.5901], ["Si", 0.9985, 0.0027, 0.5902], ["Si", 0.1696, 0.3353, 0.5908], ["Si", 0.3374, 0.6712, 0.5895], ["Si", 0.3294, 0.1648, 0.5919], ["Si", 0.5041, 0.5014, 0.5909], ["Si", 0.6694, 0.8354, 0.5898], ["Si", 0.4997, 0.005, 0.5904], ["Si", 0.6704, 0.3356, 0.5917], ["Si", 0.8379, 0.6697, 0.5906], ["Si", 0.8326, 0.1668, 0.5916], ["C", 0.1689, 0.6688, 0.5765], ["C", 0.3325, 0.0017, 0.5764], ["C", 0.167, 0.1691, 0.5767], ["C", 0.3369, 0.5021, 0.5771], ["C", 0.5027, 0.8373, 0.5765], ["C", 0.5009, 0.3331, 0.5779], ["C", 0.6694, 0.6674, 0.5769], ["C", 0.8327, 0.0023, 0.5762], ["C", 0.6689, 0.1699, 0.5769], ["C", 0.8369, 0.5021, 0.5772], ["C", 0.0009, 0.8357, 0.5764], ["C", 0.0015, 0.3339, 0.5774], ["Si", 0.1669, 0.6671, 0.5361], ["Si", 0.333, 0.0005, 0.5362], ["Si", 0.1668, 0.1671, 0.5364], ["Si", 0.334, 0.5, 0.5363], ["Si", 0.5006, 0.8343, 0.5361], ["Si", 0.5, 0.3329, 0.5368], ["Si", 0.6672, 0.6666, 0.5362], ["Si", 0.8331, 0.0006, 0.5361], ["Si", 0.6671, 0.1674, 0.5365], ["Si", 0.8338, 0.5002, 0.5364], ["Si", 0.0, 0.8337, 0.5361], ["Si", 0.9999, 0.3329, 0.5365], ["C", 0.1667, 0.5, 0.5225], ["C", 0.3333, 0.8333, 0.5225], ["C", 0.1667, 1.0, 0.5225], ["C", 0.3333, 0.3333, 0.5225], ["C", 0.5, 0.6667, 0.5225], ["C", 0.5, 0.1667, 0.5225], ["C", 0.6667, 0.5, 0.5225], ["C", 0.8333, 0.8333, 0.5225], ["C", 0.6667, 1.0, 0.5225], ["C", 0.8333, 0.3333, 0.5225], ["C", 0.0, 0.6667, 0.5225], ["C", 0.0, 0.1667, 0.5225], ["Si", 0.1667, 0.5, 0.4817], ["Si", 0.3333, 0.8333, 0.4817], ["Si", 0.1667, 1.0, 0.4817], ["Si", 0.3333, 0.3333, 0.4817], ["Si", 0.5, 0.6667, 0.4817], ["Si", 0.5, 0.1667, 0.4817], ["Si", 0.6667, 0.5, 0.4817], ["Si", 0.8333, 0.8333, 0.4817], ["Si", 0.6667, 1.0, 0.4817], ["Si", 0.8333, 0.3333, 0.4817], ["Si", 0.0, 0.6667, 0.4817], ["Si", 0.0, 0.1667, 0.4817], ["C", 0.1667, 0.6667, 0.4681], ["C", 0.3333, 0.0, 0.4681], ["C", 0.1667, 0.1667, 0.4681], ["C", 0.3333, 0.5, 0.4681], ["C", 0.5, 0.8333, 0.4681], ["C", 0.5, 0.3333, 0.4681], ["C", 0.6667, 0.6667, 0.4681], ["C", 0.8333, 0.0, 0.4681], ["C", 0.6667, 0.1667, 0.4681], ["C", 0.8333, 0.5, 0.4681], ["C", 0.0, 0.8333, 0.4681], ["C", 0.0, 0.3333, 0.4681], ["Si", 0.1667, 0.6667, 0.4275], ["Si", 0.3333, 0.0, 0.4275], ["Si", 0.1667, 0.1667, 0.4275], ["Si", 0.3333, 0.5, 0.4275], ["Si", 0.5, 0.8333, 0.4275], ["Si", 0.5, 0.3333, 0.4275], ["Si", 0.6667, 0.6667, 0.4275], ["Si", 0.8333, 0.0, 0.4275], ["Si", 0.6667, 0.1667, 0.4275], ["Si", 0.8333, 0.5, 0.4275], ["Si", 0.0, 0.8333, 0.4275], ["Si", 0.0, 0.3333, 0.4275], ["C", 1.0, 0.5, 0.4141], ["C", 0.1667, 0.8333, 0.4141], ["C", 0.0, 0.0, 0.4141], ["C", 0.1667, 0.3333, 0.4141], ["C", 0.3333, 0.6667, 0.4141], ["C", 0.3333, 0.1667, 0.4141], ["C", 0.5, 0.5, 0.4141], ["C", 0.6667, 0.8333, 0.4141], ["C", 0.5, 1.0, 0.4141], ["C", 0.6667, 0.3333, 0.4141], ["C", 0.8333, 0.6667, 0.4141], ["C", 0.8333, 0.1667, 0.4141], ["Si", 1.0, 0.5, 0.3733], ["Si", 0.1667, 0.8333, 0.3733], ["Si", 0.0, 0.0, 0.3733], ["Si", 0.1667, 0.3333, 0.3733], ["Si", 0.3333, 0.6667, 0.3733], ["Si", 0.3333, 0.1667, 0.3733], ["Si", 0.5, 0.5, 0.3733], ["Si", 0.6667, 0.8333, 0.3733], ["Si", 0.5, 1.0, 0.3733], ["Si", 0.6667, 0.3333, 0.3733], ["Si", 0.8333, 0.6667, 0.3733], ["Si", 0.8333, 0.1667, 0.3733], ["C", 0.1667, 0.6667, 0.3597], ["C", 0.3333, 0.0, 0.3597], ["C", 0.1667, 0.1667, 0.3597], ["C", 0.3333, 0.5, 0.3597], ["C", 0.5, 0.8333, 0.3597], ["C", 0.5, 0.3333, 0.3597], ["C", 0.6667, 0.6667, 0.3597], ["C", 0.8333, 0.0, 0.3597], ["C", 0.6667, 0.1667, 0.3597], ["C", 0.8333, 0.5, 0.3597], ["C", 0.0, 0.8333, 0.3597], ["C", 0.0, 0.3333, 0.3597], ["H", 0.1667, 0.6667, 0.3366], ["H", 0.3333, 0.0, 0.3366], ["H", 0.1667, 0.1667, 0.3366], ["H", 0.3333, 0.5, 0.3366], ["H", 0.5, 0.8333, 0.3366], ["H", 0.5, 0.3333, 0.3366], ["H", 0.6667, 0.6667, 0.3366], ["H", 0.8333, 0.0, 0.3366], ["H", 0.6667, 0.1667, 0.3366], ["H", 0.8333, 0.5, 0.3366], ["H", 0.0, 0.8333, 0.3366], ["H", 0.0, 0.3333, 0.3366], ["Si", 0.9952, 0.4983, 0.9992], ["Si", 0.1635, 0.8321, 0.9996], ["Si", 0.0043, 0.0026, 0.9995], ["Si", 0.1653, 0.3335, 0.0001], ["Si", 0.3303, 0.6682, 0.001], ["Si", 0.3343, 0.1657, 0.998], ["Si", 0.499, 0.4997, 0.9989], ["Si", 0.6662, 0.8336, 0.0009], ["Si", 0.5035, 0.0046, 0.9991], ["Si", 0.6658, 0.3362, 0.0001], ["Si", 0.8312, 0.6683, 0.9998], ["Si", 0.8324, 0.1649, 0.9996], ["C", 0.1629, 0.6648, 0.0135], ["C", 0.3334, 0.9995, 0.0128], ["C", 0.169, 0.1686, 0.0133], ["C", 0.3326, 0.5013, 0.0133], ["C", 0.4991, 0.8348, 0.0134], ["C", 0.4976, 0.3336, 0.0131], ["C", 0.6636, 0.6661, 0.0137], ["C", 0.8344, 0.9996, 0.0134], ["C", 0.6682, 0.1689, 0.0137], ["C", 0.8331, 0.502, 0.0137], ["C", 0.9995, 0.835, 0.0137], ["C", 0.9983, 0.3331, 0.0132], ["Si", 0.1656, 0.6662, 0.0541], ["Si", 0.3334, 0.0002, 0.0536], ["Si", 0.1674, 0.1669, 0.0538], ["Si", 0.3334, 0.5001, 0.054], ["Si", 0.4998, 0.8337, 0.0541], ["Si", 0.4992, 0.3332, 0.0537], ["Si", 0.6659, 0.6662, 0.0541], ["Si", 0.8337, 0.9999, 0.054], ["Si", 0.6669, 0.1671, 0.054], ["Si", 0.8335, 0.5004, 0.054], ["Si", 0.0, 0.8338, 0.054], ["Si", 0.9994, 0.3334, 0.0539], ["C", 0.1667, 0.5, 0.0677], ["C", 0.3333, 0.8333, 0.0677], ["C", 0.1667, 1.0, 0.0677], ["C", 0.3333, 0.3333, 0.0677], ["C", 0.5, 0.6667, 0.0677], ["C", 0.5, 0.1667, 0.0677], ["C", 0.6667, 0.5, 0.0677], ["C", 0.8333, 0.8333, 0.0677], ["C", 0.6667, 1.0, 0.0677], ["C", 0.8333, 0.3333, 0.0677], ["C", 0.0, 0.6667, 0.0677], ["C", 0.0, 0.1667, 0.0677], ["Si", 0.1667, 0.5, 0.1084], ["Si", 0.3333, 0.8333, 0.1084], ["Si", 0.1667, 1.0, 0.1084], ["Si", 0.3333, 0.3333, 0.1084], ["Si", 0.5, 0.6667, 0.1084], ["Si", 0.5, 0.1667, 0.1084], ["Si", 0.6667, 0.5, 0.1084], ["Si", 0.8333, 0.8333, 0.1084], ["Si", 0.6667, 1.0, 0.1084], ["Si", 0.8333, 0.3333, 0.1084], ["Si", 0.0, 0.6667, 0.1084], ["Si", 0.0, 0.1667, 0.1084], ["C", 0.1667, 0.6667, 0.122], ["C", 0.3333, 0.0, 0.122], ["C", 0.1667, 0.1667, 0.122], ["C", 0.3333, 0.5, 0.122], ["C", 0.5, 0.8333, 0.122], ["C", 0.5, 0.3333, 0.122], ["C", 0.6667, 0.6667, 0.122], ["C", 0.8333, 0.0, 0.122], ["C", 0.6667, 0.1667, 0.122], ["C", 0.8333, 0.5, 0.122], ["C", 0.0, 0.8333, 0.122], ["C", 0.0, 0.3333, 0.122], ["Si", 0.1667, 0.6667, 0.1627], ["Si", 0.3333, 0.0, 0.1627], ["Si", 0.1667, 0.1667, 0.1627], ["Si", 0.3333, 0.5, 0.1627], ["Si", 0.5, 0.8333, 0.1627], ["Si", 0.5, 0.3333, 0.1627], ["Si", 0.6667, 0.6667, 0.1627], ["Si", 0.8333, 0.0, 0.1627], ["Si", 0.6667, 0.1667, 0.1627], ["Si", 0.8333, 0.5, 0.1627], ["Si", 0.0, 0.8333, 0.1627], ["Si", 0.0, 0.3333, 0.1627], ["C", 1.0, 0.5, 0.1761], ["C", 0.1667, 0.8333, 0.1761], ["C", 0.0, 0.0, 0.1761], ["C", 0.1667, 0.3333, 0.1761], ["C", 0.3333, 0.6667, 0.1761], ["C", 0.3333, 0.1667, 0.1761], ["C", 0.5, 0.5, 0.1761], ["C", 0.6667, 0.8333, 0.1761], ["C", 0.5, 1.0, 0.1761], ["C", 0.6667, 0.3333, 0.1761], ["C", 0.8333, 0.6667, 0.1761], ["C", 0.8333, 0.1667, 0.1761], ["Si", 1.0, 0.5, 0.2169], ["Si", 0.1667, 0.8333, 0.2169], ["Si", 0.0, 0.0, 0.2169], ["Si", 0.1667, 0.3333, 0.2169], ["Si", 0.3333, 0.6667, 0.2169], ["Si", 0.3333, 0.1667, 0.2169], ["Si", 0.5, 0.5, 0.2169], ["Si", 0.6667, 0.8333, 0.2169], ["Si", 0.5, 1.0, 0.2169], ["Si", 0.6667, 0.3333, 0.2169], ["Si", 0.8333, 0.6667, 0.2169], ["Si", 0.8333, 0.1667, 0.2169], ["C", 0.1667, 0.6667, 0.2305], ["C", 0.3333, 0.0, 0.2305], ["C", 0.1667, 0.1667, 0.2305], ["C", 0.3333, 0.5, 0.2305], ["C", 0.5, 0.8333, 0.2305], ["C", 0.5, 0.3333, 0.2305], ["C", 0.6667, 0.6667, 0.2305], ["C", 0.8333, 0.0, 0.2305], ["C", 0.6667, 0.1667, 0.2305], ["C", 0.8333, 0.5, 0.2305], ["C", 0.0, 0.8333, 0.2305], ["C", 0.0, 0.3333, 0.2305], ["H", 0.1667, 0.6667, 0.2535], ["H", 0.3333, 0.0, 0.2535], ["H", 0.1667, 0.1667, 0.2535], ["H", 0.3333, 0.5, 0.2535], ["H", 0.5, 0.8333, 0.2535], ["H", 0.5, 0.3333, 0.2535], ["H", 0.6667, 0.6667, 0.2535], ["H", 0.8333, 0.0, 0.2535], ["H", 0.6667, 0.1667, 0.2535], ["H", 0.8333, 0.5, 0.2535], ["H", 0.0, 0.8333, 0.2535], ["H", 0.0, 0.3333, 0.2535], ["O", 0.385, 0.4127, 0.6886], ["In", 0.0662, 0.9369, 0.7718], ["In", 0.7928, 0.6325, 0.7143], ["O", 0.6654, 0.3413, 0.9658], ["La", 0.7997, 0.4364, 0.8553], ["O", 0.67, 0.8314, 0.6248], ["O", 0.3046, 0.5676, 0.8168], ["O", 0.1835, 0.5173, 0.6762], ["O", 0.9512, 0.1458, 0.9086], ["La", 0.4771, 0.4578, 0.8176], ["O", 0.5659, 0.2091, 0.7026], ["O", 0.9886, 0.4928, 0.9634], ["O", 0.5098, 0.5061, 0.6267], ["O", 0.7635, 0.1849, 0.8482], ["La", 0.6144, 0.9466, 0.8635], ["La", 0.2004, 0.1959, 0.9284], ["O", 0.2807, 0.4539, 0.9094], ["In", 0.1977, 0.7023, 0.6532], ["O", 0.1633, 0.9477, 0.9066], ["O", 0.8555, 0.9579, 0.8509], ["O", 0.83, 0.1651, 0.6267], ["In", 0.3501, 0.1172, 0.7866], ["O", 0.4851, 0.04, 0.7702], ["In", 0.7623, 0.251, 0.7181], ["La", 0.0965, 0.5625, 0.7208], ["O", 0.6794, 0.3457, 0.6268], ["O", 0.6633, 0.8357, 0.9651], ["O", 0.8779, 0.2121, 0.7506], ["O", 0.6159, 0.9105, 0.8092], ["In", 0.8721, 0.5807, 0.7766], ["O", 0.6925, 0.5161, 0.677], ["La", 0.3778, 0.7889, 0.7901], ["O", 0.9909, 0.0032, 0.6244], ["O", 0.5238, 0.0833, 0.8979], ["O", 0.012, 0.1441, 0.683], ["La", 0.3374, 0.9042, 0.9301], ["In", 0.077, 0.4847, 0.8099], ["O", 0.0165, 0.2647, 0.8065], ["O", 0.8796, 0.6875, 0.8679], ["O", 0.7243, 0.6107, 0.8028], ["O", 0.8864, 0.3578, 0.6822], ["In", 0.4371, 0.6019, 0.7176], ["In", 0.8405, 0.9841, 0.9398], ["O", 0.6415, 0.6793, 0.7351], ["In", 0.8547, 0.5012, 0.6541], ["O", 0.0466, 0.4683, 0.8552], ["In", 0.694, 0.6923, 0.6539], ["La", 0.6449, 0.6136, 0.8883], ["O", 0.1713, 0.1322, 0.8661], ["O", 0.0824, 0.0952, 0.7411], ["O", 0.3531, 0.7255, 0.7386], ["La", 0.9592, 0.6789, 0.9282], ["La", 0.483, 0.2762, 0.6631], ["O", 0.3411, 0.6759, 0.6247], ["In", 0.7512, 0.8146, 0.8156], ["In", 0.154, 0.4949, 0.9389], ["O", 0.3256, 0.6713, 0.965], ["La", 0.2865, 0.6305, 0.8703], ["O", 0.6572, 0.0151, 0.7101], ["In", 0.3508, 0.5187, 0.6521], ["In", 0.0013, 0.2918, 0.6552], ["O", 0.2098, 0.4145, 0.7338], ["In", 0.4911, 0.665, 0.9422], ["La", 0.7369, 0.1599, 0.7945], ["O", 0.5113, 0.7695, 0.9045], ["O", 0.8415, 0.6691, 0.6262], ["O", 0.3304, 0.1592, 0.963], ["O", 0.1711, 0.6609, 0.9115], ["O", 0.4987, 0.0144, 0.6247], ["O", 0.3738, 0.8663, 0.849], ["O", 0.795, 0.4501, 0.9052], ["O", 0.8307, 0.1541, 0.9645], ["O", 0.8273, 0.673, 0.9656], ["La", 0.0046, 0.217, 0.859], ["O", 0.1594, 0.8321, 0.625], ["O", 0.1775, 0.3472, 0.6263], ["La", 0.0788, 0.9457, 0.6619], ["O", 0.8303, 0.8248, 0.9121], ["O", 0.8799, 0.9431, 0.782], ["O", 0.5421, 0.396, 0.8636], ["O", 0.4936, 0.5014, 0.9635], ["La", 0.8192, 0.9515, 0.7282], ["La", 0.3863, 0.1181, 0.8629], ["O", 0.0229, 0.6746, 0.6814], ["O", 0.5156, 0.0128, 0.9643], ["O", 0.5751, 0.6824, 0.8484], ["O", 0.0137, 0.5048, 0.6261], ["O", 0.1041, 0.6396, 0.7794], ["O", 0.3164, 0.1573, 0.6264], ["O", 0.8451, 0.8223, 0.6873], ["O", 0.8322, 0.4717, 0.7357], ["O", 0.9556, 0.7565, 0.746], ["O", 0.3165, 0.2954, 0.7825], ["In", 0.1107, 0.265, 0.7679], ["O", 0.1553, 0.8207, 0.9649], ["La", 0.4022, 0.9836, 0.7188], ["La", 0.602, 0.9536, 0.6594], ["La", 0.715, 0.2393, 0.9311], ["O", 0.4921, 0.2202, 0.8192], ["O", 0.3604, 0.8631, 0.6779], ["O", 0.163, 0.3355, 0.9648], ["O", 0.8466, 0.4157, 0.8045], ["In", 0.9917, 0.9128, 0.8777], ["In", 0.2007, 0.2392, 0.7069], ["O", 0.5214, 0.7007, 0.6757], ["O", 0.2713, 0.0938, 0.6934], ["O", 0.0159, 0.0156, 0.9644]]}, "structure_after_r2scan": {"lattice_angstrom": [[9.228, 5.328, 0.0], [-9.228, 5.328, 0.0], [0.0, 0.0, 46.434]], "sites_fractional": [["Si", 0.0032, 0.5012, 0.5905], ["Si", 0.1666, 0.8352, 0.5903], ["Si", 0.9987, 0.0023, 0.5904], ["Si", 0.1683, 0.3343, 0.5908], ["Si", 0.3364, 0.6703, 0.5897], ["Si", 0.3292, 0.1643, 0.5916], ["Si", 0.5028, 0.5001, 0.5908], ["Si", 0.6685, 0.8342, 0.59], ["Si", 0.4996, 0.0052, 0.5906], ["Si", 0.6698, 0.3352, 0.5916], ["Si", 0.837, 0.6691, 0.5908], ["Si", 0.8322, 0.1661, 0.5917], ["C", 0.1675, 0.6673, 0.5766], ["C", 0.331, 0.9999, 0.5763], ["C", 0.1653, 0.1677, 0.5764], ["C", 0.3353, 0.5007, 0.5771], ["C", 0.5013, 0.8362, 0.5766], ["C", 0.4994, 0.3314, 0.5777], ["C", 0.668, 0.6659, 0.5769], ["C", 0.8312, 0.0006, 0.5762], ["C", 0.6675, 0.1685, 0.5768], ["C", 0.8355, 0.501, 0.5772], ["C", 0.9996, 0.8344, 0.5764], ["C", 0.9998, 0.3324, 0.5773], ["Si", 0.167, 0.6672, 0.5362], ["Si", 0.3333, 0.0005, 0.5362], ["Si", 0.167, 0.1672, 0.5363], ["Si", 0.3341, 0.5002, 0.5363], ["Si", 0.5008, 0.8346, 0.5362], ["Si", 0.5002, 0.333, 0.5368], ["Si", 0.6674, 0.6668, 0.5363], ["Si", 0.8334, 0.0008, 0.5362], ["Si", 0.6675, 0.1676, 0.5365], ["Si", 0.834, 0.5005, 0.5365], ["Si", 0.0003, 0.8339, 0.5362], ["Si", 0.0, 0.3331, 0.5365], ["C", 0.1667, 0.5, 0.5225], ["C", 0.3333, 0.8333, 0.5225], ["C", 0.1667, 1.0, 0.5225], ["C", 0.3333, 0.3333, 0.5225], ["C", 0.5, 0.6667, 0.5225], ["C", 0.5, 0.1667, 0.5225], ["C", 0.6667, 0.5, 0.5225], ["C", 0.8333, 0.8333, 0.5225], ["C", 0.6667, 1.0, 0.5225], ["C", 0.8333, 0.3333, 0.5225], ["C", 0.0, 0.6667, 0.5225], ["C", 0.0, 0.1667, 0.5225], ["Si", 0.1667, 0.5, 0.4817], ["Si", 0.3333, 0.8333, 0.4817], ["Si", 0.1667, 1.0, 0.4817], ["Si", 0.3333, 0.3333, 0.4817], ["Si", 0.5, 0.6667, 0.4817], ["Si", 0.5, 0.1667, 0.4817], ["Si", 0.6667, 0.5, 0.4817], ["Si", 0.8333, 0.8333, 0.4817], ["Si", 0.6667, 1.0, 0.4817], ["Si", 0.8333, 0.3333, 0.4817], ["Si", 0.0, 0.6667, 0.4817], ["Si", 0.0, 0.1667, 0.4817], ["C", 0.1667, 0.6667, 0.4681], ["C", 0.3333, 0.0, 0.4681], ["C", 0.1667, 0.1667, 0.4681], ["C", 0.3333, 0.5, 0.4681], ["C", 0.5, 0.8333, 0.4681], ["C", 0.5, 0.3333, 0.4681], ["C", 0.6667, 0.6667, 0.4681], ["C", 0.8333, 0.0, 0.4681], ["C", 0.6667, 0.1667, 0.4681], ["C", 0.8333, 0.5, 0.4681], ["C", 0.0, 0.8333, 0.4681], ["C", 0.0, 0.3333, 0.4681], ["Si", 0.1667, 0.6667, 0.4275], ["Si", 0.3333, 0.0, 0.4275], ["Si", 0.1667, 0.1667, 0.4275], ["Si", 0.3333, 0.5, 0.4275], ["Si", 0.5, 0.8333, 0.4275], ["Si", 0.5, 0.3333, 0.4275], ["Si", 0.6667, 0.6667, 0.4275], ["Si", 0.8333, 0.0, 0.4275], ["Si", 0.6667, 0.1667, 0.4275], ["Si", 0.8333, 0.5, 0.4275], ["Si", 0.0, 0.8333, 0.4275], ["Si", 0.0, 0.3333, 0.4275], ["C", 1.0, 0.5, 0.4141], ["C", 0.1667, 0.8333, 0.4141], ["C", 0.0, 0.0, 0.4141], ["C", 0.1667, 0.3333, 0.4141], ["C", 0.3333, 0.6667, 0.4141], ["C", 0.3333, 0.1667, 0.4141], ["C", 0.5, 0.5, 0.4141], ["C", 0.6667, 0.8333, 0.4141], ["C", 0.5, 1.0, 0.4141], ["C", 0.6667, 0.3333, 0.4141], ["C", 0.8333, 0.6667, 0.4141], ["C", 0.8333, 0.1667, 0.4141], ["Si", 1.0, 0.5, 0.3733], ["Si", 0.1667, 0.8333, 0.3733], ["Si", 0.0, 0.0, 0.3733], ["Si", 0.1667, 0.3333, 0.3733], ["Si", 0.3333, 0.6667, 0.3733], ["Si", 0.3333, 0.1667, 0.3733], ["Si", 0.5, 0.5, 0.3733], ["Si", 0.6667, 0.8333, 0.3733], ["Si", 0.5, 1.0, 0.3733], ["Si", 0.6667, 0.3333, 0.3733], ["Si", 0.8333, 0.6667, 0.3733], ["Si", 0.8333, 0.1667, 0.3733], ["C", 0.1667, 0.6667, 0.3597], ["C", 0.3333, 0.0, 0.3597], ["C", 0.1667, 0.1667, 0.3597], ["C", 0.3333, 0.5, 0.3597], ["C", 0.5, 0.8333, 0.3597], ["C", 0.5, 0.3333, 0.3597], ["C", 0.6667, 0.6667, 0.3597], ["C", 0.8333, 0.0, 0.3597], ["C", 0.6667, 0.1667, 0.3597], ["C", 0.8333, 0.5, 0.3597], ["C", 0.0, 0.8333, 0.3597], ["C", 0.0, 0.3333, 0.3597], ["H", 0.1667, 0.6667, 0.3366], ["H", 0.3333, 0.0, 0.3366], ["H", 0.1667, 0.1667, 0.3366], ["H", 0.3333, 0.5, 0.3366], ["H", 0.5, 0.8333, 0.3366], ["H", 0.5, 0.3333, 0.3366], ["H", 0.6667, 0.6667, 0.3366], ["H", 0.8333, 0.0, 0.3366], ["H", 0.6667, 0.1667, 0.3366], ["H", 0.8333, 0.5, 0.3366], ["H", 0.0, 0.8333, 0.3366], ["H", 0.0, 0.3333, 0.3366], ["Si", 0.9962, 0.4978, 0.9992], ["Si", 0.1643, 0.8314, 0.9991], ["Si", 0.0051, 0.0022, 0.9995], ["Si", 0.166, 0.3336, 0.0002], ["Si", 0.3324, 0.6681, 0.0006], ["Si", 0.3353, 0.1653, 0.9984], ["Si", 0.4998, 0.4983, 0.999], ["Si", 0.6669, 0.832, 1.0], ["Si", 0.5041, 0.0037, 0.999], ["Si", 0.6667, 0.336, 0.9998], ["Si", 0.832, 0.6674, 0.9996], ["Si", 0.8334, 0.1634, 0.9994], ["C", 0.1639, 0.6639, 0.0133], ["C", 0.3329, 0.9976, 0.0129], ["C", 0.1689, 0.1678, 0.0134], ["C", 0.3326, 0.5003, 0.0134], ["C", 0.5001, 0.8337, 0.0132], ["C", 0.4979, 0.3318, 0.0133], ["C", 0.6638, 0.6648, 0.0137], ["C", 0.834, 0.9975, 0.0133], ["C", 0.6684, 0.1676, 0.0135], ["C", 0.833, 0.5005, 0.0137], ["C", 0.9997, 0.8335, 0.0135], ["C", 0.9978, 0.3315, 0.0133], ["Si", 0.1662, 0.6664, 0.0539], ["Si", 0.3337, 0.0001, 0.0535], ["Si", 0.1678, 0.1672, 0.0538], ["Si", 0.3338, 0.5004, 0.0539], ["Si", 0.5004, 0.8339, 0.0539], ["Si", 0.4998, 0.3334, 0.0537], ["Si", 0.6664, 0.6665, 0.0539], ["Si", 0.8339, 0.9997, 0.0539], ["Si", 0.6674, 0.1674, 0.0538], ["Si", 0.8339, 0.5005, 0.0539], ["Si", 0.0005, 0.8339, 0.0538], ["Si", 0.9996, 0.3334, 0.0538], ["C", 0.1667, 0.5, 0.0677], ["C", 0.3333, 0.8333, 0.0677], ["C", 0.1667, 1.0, 0.0677], ["C", 0.3333, 0.3333, 0.0677], ["C", 0.5, 0.6667, 0.0677], ["C", 0.5, 0.1667, 0.0677], ["C", 0.6667, 0.5, 0.0677], ["C", 0.8333, 0.8333, 0.0677], ["C", 0.6667, 1.0, 0.0677], ["C", 0.8333, 0.3333, 0.0677], ["C", 0.0, 0.6667, 0.0677], ["C", 0.0, 0.1667, 0.0677], ["Si", 0.1667, 0.5, 0.1084], ["Si", 0.3333, 0.8333, 0.1084], ["Si", 0.1667, 1.0, 0.1084], ["Si", 0.3333, 0.3333, 0.1084], ["Si", 0.5, 0.6667, 0.1084], ["Si", 0.5, 0.1667, 0.1084], ["Si", 0.6667, 0.5, 0.1084], ["Si", 0.8333, 0.8333, 0.1084], ["Si", 0.6667, 1.0, 0.1084], ["Si", 0.8333, 0.3333, 0.1084], ["Si", 0.0, 0.6667, 0.1084], ["Si", 0.0, 0.1667, 0.1084], ["C", 0.1667, 0.6667, 0.122], ["C", 0.3333, 0.0, 0.122], ["C", 0.1667, 0.1667, 0.122], ["C", 0.3333, 0.5, 0.122], ["C", 0.5, 0.8333, 0.122], ["C", 0.5, 0.3333, 0.122], ["C", 0.6667, 0.6667, 0.122], ["C", 0.8333, 0.0, 0.122], ["C", 0.6667, 0.1667, 0.122], ["C", 0.8333, 0.5, 0.122], ["C", 0.0, 0.8333, 0.122], ["C", 0.0, 0.3333, 0.122], ["Si", 0.1667, 0.6667, 0.1627], ["Si", 0.3333, 0.0, 0.1627], ["Si", 0.1667, 0.1667, 0.1627], ["Si", 0.3333, 0.5, 0.1627], ["Si", 0.5, 0.8333, 0.1627], ["Si", 0.5, 0.3333, 0.1627], ["Si", 0.6667, 0.6667, 0.1627], ["Si", 0.8333, 0.0, 0.1627], ["Si", 0.6667, 0.1667, 0.1627], ["Si", 0.8333, 0.5, 0.1627], ["Si", 0.0, 0.8333, 0.1627], ["Si", 0.0, 0.3333, 0.1627], ["C", 1.0, 0.5, 0.1761], ["C", 0.1667, 0.8333, 0.1761], ["C", 0.0, 0.0, 0.1761], ["C", 0.1667, 0.3333, 0.1761], ["C", 0.3333, 0.6667, 0.1761], ["C", 0.3333, 0.1667, 0.1761], ["C", 0.5, 0.5, 0.1761], ["C", 0.6667, 0.8333, 0.1761], ["C", 0.5, 1.0, 0.1761], ["C", 0.6667, 0.3333, 0.1761], ["C", 0.8333, 0.6667, 0.1761], ["C", 0.8333, 0.1667, 0.1761], ["Si", 1.0, 0.5, 0.2169], ["Si", 0.1667, 0.8333, 0.2169], ["Si", 0.0, 0.0, 0.2169], ["Si", 0.1667, 0.3333, 0.2169], ["Si", 0.3333, 0.6667, 0.2169], ["Si", 0.3333, 0.1667, 0.2169], ["Si", 0.5, 0.5, 0.2169], ["Si", 0.6667, 0.8333, 0.2169], ["Si", 0.5, 1.0, 0.2169], ["Si", 0.6667, 0.3333, 0.2169], ["Si", 0.8333, 0.6667, 0.2169], ["Si", 0.8333, 0.1667, 0.2169], ["C", 0.1667, 0.6667, 0.2305], ["C", 0.3333, 0.0, 0.2305], ["C", 0.1667, 0.1667, 0.2305], ["C", 0.3333, 0.5, 0.2305], ["C", 0.5, 0.8333, 0.2305], ["C", 0.5, 0.3333, 0.2305], ["C", 0.6667, 0.6667, 0.2305], ["C", 0.8333, 0.0, 0.2305], ["C", 0.6667, 0.1667, 0.2305], ["C", 0.8333, 0.5, 0.2305], ["C", 0.0, 0.8333, 0.2305], ["C", 0.0, 0.3333, 0.2305], ["H", 0.1667, 0.6667, 0.2535], ["H", 0.3333, 0.0, 0.2535], ["H", 0.1667, 0.1667, 0.2535], ["H", 0.3333, 0.5, 0.2535], ["H", 0.5, 0.8333, 0.2535], ["H", 0.5, 0.3333, 0.2535], ["H", 0.6667, 0.6667, 0.2535], ["H", 0.8333, 0.0, 0.2535], ["H", 0.6667, 0.1667, 0.2535], ["H", 0.8333, 0.5, 0.2535], ["H", 0.0, 0.8333, 0.2535], ["H", 0.0, 0.3333, 0.2535], ["O", 0.379, 0.4042, 0.688], ["In", 0.0619, 0.9294, 0.7714], ["In", 0.7844, 0.6245, 0.7145], ["O", 0.6646, 0.3394, 0.9655], ["La", 0.8041, 0.4328, 0.8566], ["O", 0.6677, 0.8282, 0.625], ["O", 0.2988, 0.5596, 0.8151], ["O", 0.1783, 0.5098, 0.6761], ["O", 0.9607, 0.1444, 0.9082], ["La", 0.4775, 0.4516, 0.8165], ["O", 0.5599, 0.1965, 0.7012], ["O", 0.9896, 0.4917, 0.9636], ["O", 0.507, 0.5018, 0.6265], ["O", 0.7622, 0.1804, 0.847], ["La", 0.6076, 0.9455, 0.8625], ["La", 0.2054, 0.1993, 0.9299], ["O", 0.3034, 0.4696, 0.912], ["In", 0.1935, 0.6956, 0.6531], ["O", 0.1908, 0.9757, 0.9044], ["O", 0.8388, 0.9341, 0.8526], ["O", 0.8264, 0.1623, 0.6267], ["In", 0.3428, 0.111, 0.7864], ["O", 0.4754, 0.0334, 0.769], ["In", 0.7552, 0.2425, 0.7176], ["La", 0.0871, 0.5525, 0.7211], ["O", 0.6767, 0.3437, 0.6266], ["O", 0.6632, 0.8296, 0.9643], ["O", 0.8711, 0.2084, 0.7505], ["O", 0.6126, 0.9112, 0.807], ["In", 0.8689, 0.5761, 0.7765], ["O", 0.687, 0.5089, 0.677], ["La", 0.3724, 0.7802, 0.7889], ["O", 0.9891, 0.0023, 0.6245], ["O", 0.528, 0.0824, 0.8972], ["O", 0.0049, 0.1372, 0.683], ["La", 0.3401, 0.9047, 0.9297], ["In", 0.0723, 0.4758, 0.8094], ["O", 0.0074, 0.2559, 0.8054], ["O", 0.8949, 0.6868, 0.8676], ["O", 0.7215, 0.6089, 0.8024], ["O", 0.8819, 0.3528, 0.6822], ["In", 0.4297, 0.5952, 0.717], ["In", 0.8429, 0.978, 0.939], ["O", 0.6332, 0.6718, 0.735], ["In", 0.8513, 0.4974, 0.6542], ["O", 0.0516, 0.4579, 0.855], ["In", 0.6874, 0.6842, 0.6538], ["La", 0.6581, 0.6378, 0.8838], ["O", 0.1647, 0.1188, 0.8585], ["O", 0.079, 0.0888, 0.7409], ["O", 0.3444, 0.7191, 0.7376], ["La", 0.9573, 0.6699, 0.9283], ["La", 0.4783, 0.2682, 0.6626], ["O", 0.3394, 0.6727, 0.6249], ["In", 0.7436, 0.8132, 0.814], ["In", 0.1561, 0.4969, 0.939], ["O", 0.3298, 0.6709, 0.9646], ["La", 0.2889, 0.6256, 0.869], ["O", 0.6535, 0.007, 0.7098], ["In", 0.3458, 0.5115, 0.6519], ["In", 0.9974, 0.2866, 0.6554], ["O", 0.2044, 0.4081, 0.7334], ["In", 0.4884, 0.6529, 0.9408], ["La", 0.7247, 0.1609, 0.7937], ["O", 0.5322, 0.7728, 0.9035], ["O", 0.8398, 0.6673, 0.6263], ["O", 0.331, 0.1572, 0.9635], ["O", 0.1784, 0.6624, 0.9111], ["O", 0.4969, 0.0155, 0.6249], ["O", 0.3678, 0.8588, 0.8486], ["O", 0.821, 0.441, 0.9057], ["O", 0.8316, 0.1491, 0.9643], ["O", 0.8265, 0.6689, 0.9654], ["La", 0.9955, 0.2025, 0.857], ["O", 0.1573, 0.8289, 0.6252], ["O", 0.1732, 0.3431, 0.6262], ["La", 0.0702, 0.9358, 0.6619], ["O", 0.8525, 0.8263, 0.912], ["O", 0.8759, 0.9356, 0.7809], ["O", 0.5492, 0.4018, 0.8634], ["O", 0.4925, 0.4948, 0.964], ["La", 0.8137, 0.9452, 0.728], ["La", 0.3874, 0.1206, 0.8629], ["O", 0.0197, 0.6701, 0.6812], ["O", 0.5151, 0.0111, 0.9643], ["O", 0.5586, 0.6788, 0.8453], ["O", 0.011, 0.5022, 0.6261], ["O", 0.0991, 0.6299, 0.7785], ["O", 0.3131, 0.1556, 0.626], ["O", 0.8379, 0.8144, 0.6872], ["O", 0.8189, 0.4606, 0.7361], ["O", 0.9537, 0.7481, 0.7453], ["O", 0.3132, 0.2912, 0.7819], ["In", 0.1053, 0.2578, 0.7675], ["O", 0.1559, 0.8195, 0.9643], ["La", 0.3917, 0.9758, 0.7183], ["La", 0.5956, 0.9465, 0.6594], ["La", 0.7161, 0.2323, 0.9319], ["O", 0.4918, 0.2139, 0.8181], ["O", 0.3568, 0.8577, 0.6774], ["O", 0.1623, 0.3359, 0.965], ["O", 0.8452, 0.4157, 0.8053], ["In", 0.0047, 0.9119, 0.8764], ["In", 0.1952, 0.232, 0.7065], ["O", 0.5151, 0.6933, 0.6754], ["O", 0.2636, 0.0848, 0.6931], ["O", 0.0177, 0.0156, 0.9644]]}, "definitions": "The barrier for holes is the channel's valence edge less the insulator's, and that for electrons is the insulator's conduction edge less the channel's. By our own rule, the glass's valence edge passes over one filled level for every 20 anions, which in oxides usually puts it 0.2 to 0.7 eV under the highest, and with nitrogen can put it further. Its conduction edge passes over up to as many empty levels that are spread over fewer than ten atoms.", "notes_on_the_results": {"why_null": "Most of this design's stacks have no gap, so charge can cross their interfaces and pin the line-up. The mean barriers are left null, as are those of each stack with no gap."}, "run_times": ["r²SCAN and HSE06 on the channel's crystal (8 atoms): 8 s on 16 vCPUs (Intel Xeon).", "melt, quench and vibrations of the glass with PET-MAD, 6 runs (100 atoms): 862 to 1,964 s each on 4 vCPUs (AMD EPYC, Intel Xeon).", "r²SCAN relaxation of the glass in the DFT code, 6 runs (100 atoms): 172 to 938 s each on 16 vCPUs (AMD EPYC, Intel Xeon).", "levels of the glass in the DFT code, once with HSE06 and twice with dielectric-dependent PBE0, 6 runs (100 atoms): 306 to 519 s each on 16 vCPUs (AMD EPYC, Intel Xeon).", "melt and quench of the insulator on the channel with PET-MAD, 10 runs (275 atoms): 646 to 1,618 s each on 16 vCPUs (AMD EPYC, Intel Xeon).", "r²SCAN relaxation of the stack in the DFT code, 10 runs (371 atoms): 220 to 592 s each on 16 vCPUs (AMD EPYC, Intel Xeon)."]}